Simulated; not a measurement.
{"formula": "Ca2Pd3Sn4", "space_group": "Cmce", "property": "optical response and colour of a metal", "method": {"name": "r²SCAN", "program": "dft", "known_error": "In our tests on 21 metals, its reflectance near 633 nm missed the measured one by 4 percentage points in the median, but by 19 to 28 in copper, TiN and AuAl₂, and in an earlier test by 38 in VN."}, "notes": ["The spectrum is that of independent particles, without local fields or spin–orbit coupling. The free electrons' damping isn't calculated, but taken as 0.1 eV. The transitions between bands are smeared by 0.1 eV, and their lifetimes, which would smooth peaks and dips, are left out.", "A reflectance is a flat surface's at normal incidence, and the colour is that of its mirror reflection in daylight. They and ε are means over polarisations. The film is free-standing and has that mean ε, and the sunlight is AM1.5G. The sphere is far smaller than the wavelength, and a value for a range is a mean over photon energy.", "The lowest plasmon is taken as the first energy at which ε₁ rises through zero with an ε₂ under 2, or under 5 if that zero is sharp. The strongest peak of energy loss can lie far higher. Over 8 eV ε₁ often grazes zero, so the plasmon can be many eV wide, and another zero could have counted. Its energy hasn't been tested against measurement."], "structure": {"cell": {"a": 6.157, "b": 15.956, "c": 8.024}, "sites": [["Ca", "8f", 0, 0.1095, 0.4018], ["Pd", "4a", 0, 0, 0], ["Pd", "8e", 0.25, 0.2674, 0.25], ["Sn", "8e", 0.25, 0.4375, 0.25], ["Sn", "8f", 0, 0.1829, 0.019]], "relaxed_in": "r²SCAN", "starting_structure": "a calculated one from the Alexandria database"}, "values": {"unscreened_plasma_energy_of_free_electrons_eV": 3.65, "least_unscreened_plasma_energy_over_polarisations_eV": 3.14, "polarisation_of_plasmon_and_onset": "along a", "lowest_plasmon_eV": 12.72, "interband_onset_eV": null, "reflectance_percent": {"450 nm": 50, "550 nm": 61, "633 nm": 63, "650 nm": 64}, "permittivity_at_633_nm": {"ε1": -8.7, "ε2": 14}, "interband_ε2": {"0.5 eV": 115, "0.75 eV": 54, "1 eV": 36, "1.25 eV": 28, "1.5 eV": 23, "2 eV": 14, "3 eV": 7.6, "5 eV": 6.9}, "plasmonic_quality_−ε1/ε2_at_633_nm": 0.61, "colour_CIELAB": {"L*": 82, "a*": -2, "b*": 9, "C*": 10}, "sunlight_absorbed_by_an_opaque_piece_percent": 35, "daylight_through_a_10_nm_film_percent": 32, "width_of_hyperbolic_range_eV": 0.0, "absorption_of_a_small_sphere_in_water_um2_per_um3": {"400 to 700 nm": 25, "700 to 1350 nm": 4.9}, "mean_interband_ε2_from_800_to_2500_nm": 44}, "ground_state": {"method": "r²SCAN", "program": "dft", "energy_above_hull_meV_per_atom": 45, "magnetic_order": "none"}, "notes_on_the_results": {"notes": ["The free electrons' plasma energy is 3.65 eV (4.4 along a, 3.1 along b and 3.3 along c). The plasmon is given for light polarised along a, where the crystal conducts best. With the transitions between bands, the lowest plasmon lies at 12.72 eV, where that polarisation's ε₁ rises through zero and ε₂, with the free electrons' part, is 0.89.", "For light polarised along a, the ε₂ of the transitions between bands is already over 1 at 0.3 eV, the lowest energy that is looked at, so no onset is given. A clear window, in which it stays under 1 just above the plasmon, is looked for only where the plasmon lies under 5 eV.", "At 633 nm, depending on the polarisation, it reflects 66% along a, 57% along b and 66% along c, a contrast of 9 points.", "The absorption of a small sphere of it in water has no strong, clear peak between 0.5 and 5 eV, but rises to 69 μm² per μm³ by 5 eV. The sphere's plasmon needs ε₁ near −3.5 and a small ε₂.", "From 4.29 eV to 4.58 eV, ε₁ is negative for one polarisation and positive for another, and that is the widest of several such stretches. But to count as hyperbolic it has to be larger in size than ε₂ in both, and no such range is 0.05 eV wide. Within that stretch it comes nearest at 4.40 eV, where ε is −1.4 + 6.8i along a, 0.17 + 6.9i along b and 0.07 + 7.2i along c."]}, "run_times": {"this_property": ["r²SCAN single point with independent-particle optics (18 atoms, 160 k-points, 80-point k-mesh for the optics, 293 bands, k·p interpolation between the k-points): 2.4 min on 16 vCPUs (Intel Xeon)."]}}